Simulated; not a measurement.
{"material": "amorphous Sc₁O₀.₉₁N₀.₃₉ on Ge", "family": "amorphous insulators on silicon, germanium and other cubic channels", "design": {"channel": "Ge", "host": "Sc", "guest": null, "share": 0.4, "nitrogen": 0.3}, "what": "one periodic stack of amorphous Sc₁O₀.₉₁N₀.₃₉ and Ge(001), with two interfaces", "formula": "Sc59Ge88N27O64", "method": "A stack is periodic, with two abrupt interfaces on Ge(001), and has no native oxide, interlayer, hydrogen or fixed charge. The insulator has just enough extra anions to take the electrons of the faces' cut bonds. The insulator was melted and quenched between the faces by the learned potential PET-MAD, with every mass set to 25 u, under restraints that keep the channel whole, its back bonds free of anions, the anions apart and the film unpolarised. Then r²SCAN relaxed it for up to about eight steps at one k-point, with the channel's inner planes held, and lined up the two sides by the potentials at their atoms. The insulator's edges are medians over 6 cells of the glass alone, which PET-MAD quenched and r²SCAN relaxed. They are from PBE0 with 1/ε∞ of exact exchange, in one snapshot of PET-MAD's zero-point and 300 K vibrations. The channel's edges are HSE06's at r²SCAN's lattice, with the valence edge raised as spin–orbit coupling raises r²SCAN's. The code is our DFT code, but for the channel's lattice and spin–orbit shift and the glass's ε∞, which are VASP's.", "check_against_measurements": {"summary": "This method failed its check, against internal photoemission from one group on 12 channels and photoemission from seven groups on silicon. Between channels, a change in the insulator's conduction edge over the channel's valence edge was 0.68 eV off (root mean square), where 0.5 was allowed and predicting no change gives 0.70. A change of insulator was 0.69 eV off for electrons, against 0.64, and 0.87 for holes, against 0.92. Without silica, both were about twice as far off as predicting no change. Against internal photoemission, the conduction edges of insulators other than silica lay 0.5 eV too low on silicon, on average, and 0.5 eV too high on germanium. Barriers for holes were 0.7 eV too high on average, and Al₂O₃'s and HfO₂'s on silicon 0.9 to 2.3 eV too high. Nine of the alloy channels weren't compared, SiGe among them. The channel's gap, which the barrier for electrons subtracts, is unchecked, as are the density, the permittivity and the bonds.", "properties": {}}, "caveats": ["The potential feels no long-range field, and it sets where the ions near the interface end up, and so the interface's dipole. Melting eight pairs again in r²SCAN moved their mean barriers by up to 0.7 eV, and the standard errors leave that out.", "A stack has a gap if r²SCAN gives it over 0.3 eV at its one k-point. The others are averaged in, and the mean is unsound if they are the majority.", "By our own rule, a cell is partly crystallised if its cations' strongest Bragg peak is over half a perfect crystal's. Glassy ones have 0.15 to 0.4 of it, and some lie between.", "The hybrid's gaps of these glasses can miss those of real films by about 2 eV either way. Silica's is 9.9 eV against a measured 8.9 (Afanas'ev and Stesmans, 2000)."], "this_stack": {"electron_barrier_ev": 1.591, "hole_barrier_ev": 1.76, "r2scan_gap_at_one_k_point_ev": 0.348}, "mean_of_all_stacks": {"electron_barrier_ev": 1.969, "hole_barrier_ev": 1.381, "percent_with_a_gap": 60.0}, "partly_crystallised": false, "strongest_bragg_peak_of_the_cations": 0.249, "mean_atom_of_the_channel_faces": {"bonds_to_insulator_anions": 1.875, "bonds_to_insulator_cations": 0.125, "bonds_along_the_face": 0.0, "share_with_under_four_bonds": 0.125}, "largest_force_left_ev_angstrom": 0.111, "quench_ps": 13.8, "structure_from_learned_potential": {"lattice_angstrom": [[11.361, 0.0, 0.0], [0.0, 11.361, 0.0], [0.0, 0.0, 31.433]], "sites_fractional": [["Ge", 0.0384, 0.0628, 0.4677], ["Ge", 0.257, 0.2526, 0.4511], ["Ge", 0.0136, 0.4929, 0.4426], ["Ge", 0.2251, 0.7102, 0.4481], ["Ge", 0.5327, 0.0034, 0.4659], ["Ge", 0.7284, 0.2233, 0.4579], ["Ge", 0.4402, 0.4554, 0.473], ["Ge", 0.7745, 0.7307, 0.4539], ["Ge", 0.1345, 0.3618, 0.4009], ["Ge", 0.3921, 0.1179, 0.412], ["Ge", 0.121, 0.8872, 0.417], ["Ge", 0.3792, 0.6002, 0.4103], ["Ge", 0.6001, 0.3686, 0.4164], ["Ge", 0.8826, 0.1289, 0.4123], ["Ge", 0.6267, 0.8594, 0.4139], ["Ge", 0.8762, 0.6132, 0.4013], ["Ge", 0.996, 0.246, 0.3608], ["Ge", 0.2529, 0.9984, 0.3663], ["Ge", 0.0036, 0.7571, 0.3639], ["Ge", 0.2521, 0.4983, 0.36], ["Ge", 0.4995, 0.2477, 0.363], ["Ge", 0.7517, 0.9951, 0.3666], ["Ge", 0.4967, 0.7439, 0.3654], ["Ge", 0.7366, 0.4876, 0.3642], ["Ge", 0.125, 0.125, 0.3163], ["Ge", 0.375, 0.375, 0.3163], ["Ge", 0.125, 0.625, 0.3163], ["Ge", 0.375, 0.875, 0.3163], ["Ge", 0.625, 0.125, 0.3163], ["Ge", 0.875, 0.375, 0.3163], ["Ge", 0.625, 0.625, 0.3163], ["Ge", 0.875, 0.875, 0.3163], ["Ge", 0.0, 0.0, 0.2711], ["Ge", 0.25, 0.25, 0.2711], ["Ge", 0.0, 0.5, 0.2711], ["Ge", 0.25, 0.75, 0.2711], ["Ge", 0.5, 0.0, 0.2711], ["Ge", 0.75, 0.25, 0.2711], ["Ge", 0.5, 0.5, 0.2711], ["Ge", 0.75, 0.75, 0.2711], ["Ge", 0.125, 0.375, 0.2259], ["Ge", 0.375, 0.125, 0.2259], ["Ge", 0.125, 0.875, 0.2259], ["Ge", 0.375, 0.625, 0.2259], ["Ge", 0.625, 0.375, 0.2259], ["Ge", 0.875, 0.125, 0.2259], ["Ge", 0.625, 0.875, 0.2259], ["Ge", 0.875, 0.625, 0.2259], ["Ge", 0.0, 0.25, 0.1807], ["Ge", 0.25, 0.0, 0.1807], ["Ge", 0.0, 0.75, 0.1807], ["Ge", 0.25, 0.5, 0.1807], ["Ge", 0.5, 0.25, 0.1807], ["Ge", 0.75, 0.0, 0.1807], ["Ge", 0.5, 0.75, 0.1807], ["Ge", 0.75, 0.5, 0.1807], ["Ge", 0.125, 0.125, 0.1355], ["Ge", 0.375, 0.375, 0.1355], ["Ge", 0.125, 0.625, 0.1355], ["Ge", 0.375, 0.875, 0.1355], ["Ge", 0.625, 0.125, 0.1355], ["Ge", 0.875, 0.375, 0.1355], ["Ge", 0.625, 0.625, 0.1355], ["Ge", 0.875, 0.875, 0.1355], ["Ge", 0.0039, 0.0013, 0.0884], ["Ge", 0.2534, 0.2505, 0.0877], ["Ge", 0.9982, 0.5065, 0.087], ["Ge", 0.2512, 0.7522, 0.0871], ["Ge", 0.5032, 0.9987, 0.0909], ["Ge", 0.7497, 0.2526, 0.0927], ["Ge", 0.5025, 0.4988, 0.0903], ["Ge", 0.7547, 0.7517, 0.0878], ["Ge", 0.1423, 0.3933, 0.0415], ["Ge", 0.3986, 0.1366, 0.0454], ["Ge", 0.1297, 0.8847, 0.0397], ["Ge", 0.3896, 0.6276, 0.0436], ["Ge", 0.6225, 0.3674, 0.0477], ["Ge", 0.8794, 0.1382, 0.0475], ["Ge", 0.6352, 0.8852, 0.0441], ["Ge", 0.874, 0.6325, 0.0375], ["Ge", 0.9705, 0.3036, 0.0075], ["Ge", 0.2925, 0.9963, 0.001], ["Ge", 0.031, 0.7413, 0.9902], ["Ge", 0.256, 0.5361, 0.9922], ["Ge", 0.5253, 0.2437, 0.9923], ["Ge", 0.7395, 0.0376, 0.0016], ["Ge", 0.5067, 0.7659, 0.9966], ["Ge", 0.736, 0.4911, 0.9997], ["O", 0.9032, 0.9259, 0.7628], ["O", 0.5816, 0.7897, 0.8361], ["O", 0.1141, 0.4543, 0.657], ["N", 0.0759, 0.9794, 0.6309], ["Sc", 0.5133, 0.9161, 0.578], ["Sc", 0.1115, 0.5054, 0.8009], ["Sc", 0.2969, 0.052, 0.5215], ["O", 0.1517, 0.6714, 0.7761], ["O", 0.8478, 0.9993, 0.6682], ["Sc", 0.1282, 0.9732, 0.8444], ["O", 0.682, 0.6251, 0.7691], ["Sc", 0.4248, 0.3937, 0.8373], ["O", 0.5258, 0.303, 0.7235], ["Sc", 0.4091, 0.9125, 0.9185], ["O", 0.2634, 0.3982, 0.8009], ["Sc", 0.7598, 0.9854, 0.725], ["O", 0.5367, 0.7698, 0.94], ["N", 0.0326, 0.1153, 0.8161], ["O", 0.1816, 0.9252, 0.5265], ["Sc", 0.1913, 0.2328, 0.8165], ["O", 0.7315, 0.411, 0.8009], ["O", 0.0068, 0.4478, 0.7484], ["Sc", 0.3339, 0.0912, 0.6258], ["Sc", 0.6768, 0.1648, 0.9085], ["O", 0.9506, 0.055, 0.519], ["O", 0.784, 0.3008, 0.5033], ["O", 0.8326, 0.9688, 0.9647], ["Sc", 0.7182, 0.6915, 0.7063], ["N", 0.5408, 0.0266, 0.8908], ["O", 0.9849, 0.4424, 0.4954], ["N", 0.5216, 0.5145, 0.5161], ["O", 0.2905, 0.1694, 0.569], ["O", 0.257, 0.0954, 0.8585], ["Sc", 0.9679, 0.7013, 0.6088], ["N", 0.3374, 0.6963, 0.6639], ["Sc", 0.9994, 0.5773, 0.693], ["O", 0.1072, 0.9627, 0.7225], ["O", 0.8313, 0.384, 0.579], ["N", 0.2173, 0.1904, 0.7503], ["Sc", 0.3868, 0.6144, 0.7183], ["O", 0.4538, 0.0036, 0.7494], ["Sc", 0.4932, 0.4398, 0.9313], ["Sc", 0.9975, 0.7684, 0.782], ["Sc", 0.6713, 0.1684, 0.6395], ["N", 0.1598, 0.1625, 0.4881], ["O", 0.1621, 0.4538, 0.5694], ["Sc", 0.5249, 0.432, 0.5745], ["O", 0.0702, 0.3571, 0.843], ["Sc", 0.8706, 0.217, 0.5535], ["Sc", 0.4462, 0.3785, 0.6636], ["Sc", 0.6183, 0.4542, 0.7394], ["Sc", 0.2741, 0.0062, 0.7402], ["N", 0.166, 0.7091, 0.584], ["O", 0.9044, 0.8555, 0.5743], ["O", 0.8196, 0.2992, 0.8913], ["Sc", 0.5514, 0.8728, 0.7755], ["Sc", 0.9068, 0.9307, 0.9112], ["Sc", 0.1992, 0.6745, 0.9135], ["O", 0.0285, 0.2178, 0.6913], ["Sc", 0.0512, 0.9522, 0.5677], ["Sc", 0.1197, 0.5911, 0.5316], ["O", 0.784, 0.793, 0.8921], ["N", 0.3222, 0.3526, 0.4912], ["O", 0.6765, 0.8632, 0.5566], ["O", 0.8036, 0.5468, 0.8902], ["O", 0.7503, 0.6352, 0.4996], ["Sc", 0.1808, 0.3139, 0.6897], ["O", 0.3033, 0.3014, 0.882], ["Sc", 0.7012, 0.4101, 0.8618], ["Sc", 0.9604, 0.1901, 0.8733], ["Sc", 0.668, 0.9327, 0.8591], ["N", 0.4553, 0.9677, 0.5141], ["N", 0.5579, 0.3038, 0.8879], ["O", 0.5948, 0.3258, 0.6269], ["O", 0.418, 0.7204, 0.7773], ["N", 0.651, 0.1491, 0.975], ["Sc", 0.0394, 0.1103, 0.7463], ["Sc", 0.3663, 0.3217, 0.7549], ["O", 0.3177, 0.2457, 0.6597], ["O", 0.9579, 0.5808, 0.5598], ["O", 0.789, 0.0958, 0.5916], ["N", 0.8128, 0.0572, 0.8723], ["O", 0.6749, 0.0823, 0.4848], ["O", 0.3899, 0.8721, 0.986], ["Sc", 0.4346, 0.1591, 0.8663], ["Sc", 0.5617, 0.1428, 0.7622], ["Sc", 0.5179, 0.9522, 0.681], ["O", 0.5146, 0.0662, 0.6237], ["Sc", 0.7988, 0.9449, 0.5224], ["O", 0.0507, 0.0519, 0.9026], ["N", 0.1671, 0.6647, 0.981], ["Sc", 0.7634, 0.8877, 0.6182], ["O", 0.0099, 0.782, 0.9341], ["Sc", 0.0038, 0.4225, 0.6015], ["O", 0.3313, 0.972, 0.6782], ["Sc", 0.551, 0.6298, 0.8102], ["N", 0.8741, 0.4076, 0.9824], ["O", 0.2696, 0.6851, 0.5018], ["N", 0.5512, 0.5712, 0.6923], ["N", 0.668, 0.0123, 0.7937], ["N", 0.6405, 0.8491, 0.7211], ["Sc", 0.2727, 0.7415, 0.8158], ["O", 0.0981, 0.6167, 0.4631], ["O", 0.222, 0.5849, 0.8544], ["O", 0.5531, 0.5413, 0.8698], ["N", 0.782, 0.4647, 0.7102], ["O", 0.3297, 0.9289, 0.5939], ["Sc", 0.9629, 0.131, 0.638], ["O", 0.8991, 0.6819, 0.736], ["Sc", 0.2956, 0.7927, 0.5495], ["O", 0.8539, 0.8486, 0.4769], ["O", 0.8172, 0.2648, 0.6566], ["O", 0.9076, 0.5407, 0.6394], ["Sc", 0.9916, 0.8811, 0.6808], ["O", 0.4772, 0.4811, 0.7842], ["Sc", 0.8441, 0.5315, 0.7719], ["O", 0.8326, 0.7655, 0.6538], ["N", 0.2991, 0.0497, 0.9474], ["N", 0.0272, 0.2397, 0.5855], ["Sc", 0.8485, 0.0538, 0.8051], ["O", 0.3157, 0.4427, 0.7091], ["O", 0.4631, 0.742, 0.5698], ["Sc", 0.2267, 0.8324, 0.6439], ["O", 0.0438, 0.5538, 0.9072], ["O", 0.5883, 0.8441, 0.6353], ["Sc", 0.2394, 0.5689, 0.626], ["N", 0.0743, 0.7257, 0.6656], ["O", 0.9519, 0.6125, 0.8172], ["Sc", 0.8771, 0.3111, 0.7141], ["N", 0.4028, 0.4912, 0.6161], ["O", 0.631, 0.0921, 0.6986], ["O", 0.0644, 0.296, 0.9235], ["Sc", 0.1793, 0.427, 0.8915], ["N", 0.3107, 0.5085, 0.9381], ["N", 0.6435, 0.5631, 0.5933], ["Sc", 0.6579, 0.6611, 0.9087], ["Sc", 0.8315, 0.4859, 0.5251], ["Sc", 0.9234, 0.4262, 0.9196], ["O", 0.2861, 0.8114, 0.8841], ["Sc", 0.9301, 0.6795, 0.8775], ["Sc", 0.1944, 0.1558, 0.9158], ["N", 0.4471, 0.2316, 0.8065], ["O", 0.0085, 0.8318, 0.8464], ["Sc", 0.6058, 0.6631, 0.5405], ["N", 0.6328, 0.5359, 0.9583], ["Sc", 0.5008, 0.6517, 0.6313], ["Sc", 0.1796, 0.2862, 0.5449], ["O", 0.8555, 0.1628, 0.7509], ["O", 0.2294, 0.9054, 0.7969], ["Sc", 0.7457, 0.4508, 0.6365]]}, "structure_after_r2scan": {"lattice_angstrom": [[11.361, 0.0, 0.0], [0.0, 11.361, 0.0], [0.0, 0.0, 31.433]], "sites_fractional": [["Ge", 0.0357, 0.0556, 0.4708], ["Ge", 0.2494, 0.2498, 0.45], ["Ge", 0.0067, 0.4971, 0.4404], ["Ge", 0.2215, 0.7084, 0.4498], ["Ge", 0.5251, 0.0114, 0.4619], ["Ge", 0.7271, 0.2281, 0.4539], ["Ge", 0.4277, 0.4609, 0.4732], ["Ge", 0.7661, 0.7321, 0.4548], ["Ge", 0.128, 0.362, 0.4007], ["Ge", 0.3862, 0.1191, 0.4099], ["Ge", 0.1201, 0.8851, 0.4159], ["Ge", 0.3757, 0.6037, 0.409], ["Ge", 0.6029, 0.3742, 0.4129], ["Ge", 0.8819, 0.1223, 0.4117], ["Ge", 0.6228, 0.8615, 0.4139], ["Ge", 0.8695, 0.6182, 0.4011], ["Ge", 0.9929, 0.2429, 0.3606], ["Ge", 0.2508, 0.9977, 0.3653], ["Ge", 0.0024, 0.7561, 0.3639], ["Ge", 0.2494, 0.4968, 0.3602], ["Ge", 0.4981, 0.2487, 0.3626], ["Ge", 0.7501, 0.9926, 0.3666], ["Ge", 0.4971, 0.7448, 0.3648], ["Ge", 0.7365, 0.4896, 0.3628], ["Ge", 0.125, 0.125, 0.3163], ["Ge", 0.375, 0.375, 0.3163], ["Ge", 0.125, 0.625, 0.3163], ["Ge", 0.375, 0.875, 0.3163], ["Ge", 0.625, 0.125, 0.3163], ["Ge", 0.875, 0.375, 0.3163], ["Ge", 0.625, 0.625, 0.3163], ["Ge", 0.875, 0.875, 0.3163], ["Ge", 0.0, 0.0, 0.2711], ["Ge", 0.25, 0.25, 0.2711], ["Ge", 0.0, 0.5, 0.2711], ["Ge", 0.25, 0.75, 0.2711], ["Ge", 0.5, 0.0, 0.2711], ["Ge", 0.75, 0.25, 0.2711], ["Ge", 0.5, 0.5, 0.2711], ["Ge", 0.75, 0.75, 0.2711], ["Ge", 0.125, 0.375, 0.2259], ["Ge", 0.375, 0.125, 0.2259], ["Ge", 0.125, 0.875, 0.2259], ["Ge", 0.375, 0.625, 0.2259], ["Ge", 0.625, 0.375, 0.2259], ["Ge", 0.875, 0.125, 0.2259], ["Ge", 0.625, 0.875, 0.2259], ["Ge", 0.875, 0.625, 0.2259], ["Ge", 0.0, 0.25, 0.1807], ["Ge", 0.25, 0.0, 0.1807], ["Ge", 0.0, 0.75, 0.1807], ["Ge", 0.25, 0.5, 0.1807], ["Ge", 0.5, 0.25, 0.1807], ["Ge", 0.75, 0.0, 0.1807], ["Ge", 0.5, 0.75, 0.1807], ["Ge", 0.75, 0.5, 0.1807], ["Ge", 0.125, 0.125, 0.1355], ["Ge", 0.375, 0.375, 0.1355], ["Ge", 0.125, 0.625, 0.1355], ["Ge", 0.375, 0.875, 0.1355], ["Ge", 0.625, 0.125, 0.1355], ["Ge", 0.875, 0.375, 0.1355], ["Ge", 0.625, 0.625, 0.1355], ["Ge", 0.875, 0.875, 0.1355], ["Ge", 0.002, 0.0013, 0.0888], ["Ge", 0.2499, 0.252, 0.0882], ["Ge", 0.9943, 0.5068, 0.0865], ["Ge", 0.2483, 0.7532, 0.0866], ["Ge", 0.4993, 0.0002, 0.0907], ["Ge", 0.7477, 0.2542, 0.0931], ["Ge", 0.5, 0.5004, 0.0907], ["Ge", 0.7529, 0.7524, 0.0877], ["Ge", 0.1358, 0.3895, 0.0404], ["Ge", 0.3894, 0.135, 0.0451], ["Ge", 0.1229, 0.8829, 0.0386], ["Ge", 0.3827, 0.624, 0.0426], ["Ge", 0.6157, 0.365, 0.0485], ["Ge", 0.8708, 0.1323, 0.0479], ["Ge", 0.6301, 0.8849, 0.0438], ["Ge", 0.8665, 0.6296, 0.0363], ["Ge", 0.958, 0.3011, 0.0103], ["Ge", 0.2831, 0.995, 0.0001], ["Ge", 0.0239, 0.7366, 0.9899], ["Ge", 0.2468, 0.5329, 0.9914], ["Ge", 0.5153, 0.2448, 0.9935], ["Ge", 0.7271, 0.0405, 0.0012], ["Ge", 0.4961, 0.7678, 0.9974], ["Ge", 0.7283, 0.4851, 0.9994], ["O", 0.9007, 0.9185, 0.7578], ["O", 0.5683, 0.7838, 0.8339], ["O", 0.0909, 0.4451, 0.6564], ["N", 0.1044, 0.9973, 0.6215], ["Sc", 0.5023, 0.9205, 0.5766], ["Sc", 0.0963, 0.4906, 0.8003], ["Sc", 0.2924, 0.0439, 0.5243], ["O", 0.1439, 0.6547, 0.776], ["O", 0.8494, 0.9778, 0.6679], ["Sc", 0.1123, 0.9637, 0.8446], ["O", 0.6668, 0.6246, 0.7677], ["Sc", 0.4078, 0.3865, 0.8357], ["O", 0.5078, 0.2972, 0.7211], ["Sc", 0.3963, 0.9051, 0.918], ["O", 0.2447, 0.383, 0.7976], ["Sc", 0.7434, 0.9886, 0.7234], ["O", 0.5236, 0.7628, 0.9404], ["N", 0.0167, 0.1019, 0.8127], ["O", 0.1747, 0.9142, 0.5184], ["Sc", 0.1725, 0.2178, 0.8137], ["O", 0.7097, 0.4136, 0.8003], ["O", 0.9891, 0.4375, 0.7473], ["Sc", 0.2868, 0.0801, 0.6234], ["Sc", 0.6639, 0.1583, 0.9076], ["O", 0.9494, 0.0423, 0.5198], ["O", 0.783, 0.298, 0.4999], ["O", 0.8146, 0.975, 0.9618], ["Sc", 0.6865, 0.6812, 0.705], ["N", 0.5248, 0.0187, 0.8893], ["O", 0.9725, 0.4505, 0.4926], ["N", 0.5106, 0.5169, 0.5155], ["O", 0.2791, 0.1757, 0.5675], ["O", 0.2415, 0.0858, 0.8558], ["Sc", 0.9408, 0.6905, 0.6095], ["N", 0.3106, 0.695, 0.6663], ["Sc", 0.9706, 0.5547, 0.6927], ["O", 0.0983, 0.9285, 0.7124], ["O", 0.8092, 0.3781, 0.5767], ["N", 0.1995, 0.1708, 0.7473], ["Sc", 0.3651, 0.6055, 0.7207], ["O", 0.4374, 0.9943, 0.7483], ["Sc", 0.4811, 0.4296, 0.9315], ["Sc", 0.9978, 0.7564, 0.7858], ["Sc", 0.6451, 0.1672, 0.6367], ["N", 0.1539, 0.16, 0.4871], ["O", 0.1393, 0.4528, 0.5674], ["Sc", 0.5017, 0.4355, 0.5751], ["O", 0.0532, 0.3432, 0.841], ["Sc", 0.8506, 0.2127, 0.5544], ["Sc", 0.4177, 0.3726, 0.6621], ["Sc", 0.5997, 0.4464, 0.739], ["Sc", 0.259, 0.9918, 0.7397], ["N", 0.1322, 0.7227, 0.581], ["O", 0.8912, 0.8533, 0.5797], ["O", 0.8051, 0.2927, 0.89], ["Sc", 0.541, 0.8637, 0.7733], ["Sc", 0.8913, 0.925, 0.911], ["Sc", 0.1963, 0.6579, 0.9123], ["O", 0.0087, 0.2011, 0.6892], ["Sc", 0.0602, 0.9117, 0.5674], ["Sc", 0.097, 0.5896, 0.5308], ["O", 0.7671, 0.7873, 0.8913], ["N", 0.3145, 0.3544, 0.4876], ["O", 0.6656, 0.8521, 0.5571], ["O", 0.7924, 0.541, 0.8897], ["O", 0.7345, 0.6315, 0.4978], ["Sc", 0.1586, 0.304, 0.6899], ["O", 0.2879, 0.2911, 0.8796], ["Sc", 0.6857, 0.4057, 0.8623], ["Sc", 0.9447, 0.1851, 0.8711], ["Sc", 0.6527, 0.9241, 0.859], ["N", 0.4556, 0.9756, 0.5108], ["N", 0.5425, 0.2972, 0.8853], ["O", 0.5676, 0.3244, 0.6241], ["O", 0.4043, 0.715, 0.7767], ["N", 0.6359, 0.1474, 0.9735], ["Sc", 0.0201, 0.082, 0.7424], ["Sc", 0.348, 0.3087, 0.7531], ["O", 0.2908, 0.2406, 0.6572], ["O", 0.936, 0.5755, 0.5586], ["O", 0.7682, 0.0838, 0.5896], ["N", 0.7969, 0.0509, 0.8697], ["O", 0.6568, 0.1, 0.4774], ["O", 0.3795, 0.8706, 0.9856], ["Sc", 0.4195, 0.1529, 0.8657], ["Sc", 0.5438, 0.1344, 0.7619], ["Sc", 0.4993, 0.9527, 0.6789], ["O", 0.4982, 0.0604, 0.6226], ["Sc", 0.7996, 0.9338, 0.5295], ["O", 0.0348, 0.0461, 0.9001], ["N", 0.1582, 0.66, 0.9775], ["Sc", 0.7443, 0.8797, 0.6218], ["O", 0.9869, 0.7752, 0.9347], ["Sc", 0.9846, 0.4153, 0.6005], ["O", 0.316, 0.9647, 0.6769], ["Sc", 0.5382, 0.6229, 0.8101], ["N", 0.8641, 0.3987, 0.9816], ["O", 0.2625, 0.6748, 0.5026], ["N", 0.5293, 0.5684, 0.6928], ["N", 0.6558, 0.0041, 0.7903], ["N", 0.6296, 0.8475, 0.718], ["Sc", 0.2623, 0.7302, 0.8163], ["O", 0.0906, 0.621, 0.4605], ["O", 0.2175, 0.5678, 0.8527], ["O", 0.5418, 0.5371, 0.8691], ["N", 0.7688, 0.463, 0.7098], ["O", 0.3228, 0.9435, 0.5811], ["Sc", 0.9651, 0.106, 0.6349], ["O", 0.8943, 0.6833, 0.7355], ["Sc", 0.2834, 0.7855, 0.5506], ["O", 0.8455, 0.8456, 0.4797], ["O", 0.7892, 0.2647, 0.6554], ["O", 0.8842, 0.5295, 0.6373], ["Sc", 0.9397, 0.8279, 0.6957], ["O", 0.4576, 0.4771, 0.7822], ["Sc", 0.8262, 0.5282, 0.7722], ["O", 0.8058, 0.7474, 0.655], ["N", 0.2841, 0.0405, 0.945], ["N", 0.0084, 0.2381, 0.5836], ["Sc", 0.8363, 0.0396, 0.8042], ["O", 0.2941, 0.4339, 0.708], ["O", 0.4485, 0.7424, 0.5701], ["Sc", 0.185, 0.8371, 0.6585], ["O", 0.0342, 0.5459, 0.9051], ["O", 0.5684, 0.8401, 0.6345], ["Sc", 0.2123, 0.5738, 0.6295], ["N", 0.0464, 0.7086, 0.6648], ["O", 0.941, 0.605, 0.8169], ["Sc", 0.8585, 0.2972, 0.7122], ["N", 0.3756, 0.495, 0.6156], ["O", 0.6178, 0.0893, 0.696], ["O", 0.0516, 0.2896, 0.9215], ["Sc", 0.1652, 0.4145, 0.8913], ["N", 0.2989, 0.4986, 0.9368], ["N", 0.6225, 0.562, 0.5944], ["Sc", 0.644, 0.6535, 0.9093], ["Sc", 0.8163, 0.4813, 0.5233], ["Sc", 0.911, 0.4187, 0.9194], ["O", 0.2754, 0.7999, 0.8813], ["Sc", 0.9159, 0.6727, 0.8791], ["Sc", 0.1795, 0.1474, 0.914], ["N", 0.4316, 0.2233, 0.8046], ["O", 0.9893, 0.8254, 0.8468], ["Sc", 0.5951, 0.6659, 0.5427], ["N", 0.6251, 0.5221, 0.9563], ["Sc", 0.4748, 0.6529, 0.6325], ["Sc", 0.1601, 0.2809, 0.5456], ["O", 0.8396, 0.1487, 0.7486], ["O", 0.1956, 0.8875, 0.7941], ["Sc", 0.7246, 0.4429, 0.6361]]}, "definitions": "The barrier for holes is the channel's valence edge less the insulator's, and that for electrons is the insulator's conduction edge less the channel's. By our own rule, the glass's valence edge passes over one filled level for every 20 anions, which in oxides usually puts it 0.2 to 0.7 eV under the highest, and with nitrogen can put it further. Its conduction edge passes over up to as many empty levels that are spread over fewer than ten atoms.", "run_times": ["r²SCAN and HSE06 on the channel's crystal in our DFT code (8 atoms): 44 s on 16 vCPUs (Intel Xeon).", "melt, quench and vibrations of the glass with PET-MAD, 6 runs (106 atoms): 2,208 to 2,354 s each on 4 vCPUs (AMD EPYC).", "r²SCAN relaxation of the glass in our DFT code, 6 runs (106 atoms): 88 to 335 s each on 16 vCPUs (AMD EPYC, Intel Xeon).", "levels of the glass in our DFT code, once with HSE06 and twice with dielectric-dependent PBE0, 6 runs (106 atoms): 229 to 548 s each on 16 vCPUs (AMD EPYC, Intel Xeon).", "melt and quench of the insulator on the channel with PET-MAD, 10 runs (238 atoms): 615 to 1,277 s each on 16 vCPUs (AMD EPYC, Intel Xeon).", "r²SCAN relaxation of the stack in our DFT code, 10 runs (238 atoms): 431 to 887 s each on 16 vCPUs (Intel Xeon)."]}